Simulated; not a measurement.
{"formula": "V2P", "space_group": "Pnma", "property": "Bader charges", "method": {"name": "r²SCAN, with Bader's analysis of the density", "program": "our DFT code", "known_error": "In our tests on over 100 crystals, our DFT code's and VASP's mean charges of an element differed by 0.01 e in the median, and by about 0.3 e at most, in perchlorates, where our DFT code's match a calculation with all the electrons."}, "notes": ["Sites are numbered by element in the order of the structure's list, and are given only where an element's atoms differ by 0.05 e or more.", "A Bader charge is not an oxidation state: in a salt it's usually smaller, and in an alloy it also counts how the atoms share the space.", "Our own script averages the atoms' charges, and gives any maximum of the density on a bond between two like atoms of a non-metal or metalloid to those atoms.", "Electrons between the atoms, as in an electride, count as an atom's unless the density has a maximum there."], "caution": "The crystal's structure or ground state is in some doubt; see the notes after the results.", "values": {"mean_charges_e": {"V": 0.87, "P": -1.74}, "charges_of_unlike_sites_e": {"V1": 0.96, "V2": 0.77}, "mean_basin_volumes_Å3": {"V": 10.3, "P": 17.1}}, "structure": {"cell": {"a": 6.127, "b": 3.264, "c": 7.527}, "sites": [["V", "4c", 0.0424, 0.25, 0.168], ["V", "4c", 0.1393, 0.25, 0.5584], ["P", "4c", 0.251, 0.25, 0.8581]], "relaxed_in": "r²SCAN", "starting_structure": "a calculated one from the Materials Project"}, "ground_state": {"method": "r²SCAN", "program": "our DFT code", "energy_above_hull_meV_per_atom": 0, "magnetic_order": "none"}, "notes_on_the_results": {"notes": ["The remaining notes are on the crystal's structure and ground state.", "Learned potentials relaxed some other structures of this formula and put them higher, and DFT didn't calculate them, so one may still be lower."]}, "run_times": {"this_property": ["Our DFT code, r²SCAN single point with Bader charges (12 atoms, 600 k-points): 32 s on 4 vCPUs (AMD EPYC)."]}}